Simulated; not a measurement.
{"formula": "V2WCr", "space_group": "Fm-3m", "property": "relaxed structure and formation energy", "method": {"name": "r²SCAN", "program": "dft", "known_error": "On magnetic metals in our tests, it missed measured formation enthalpies by 0.08 eV per atom and volumes by 2% on average. Its competing phases and elements may have used any of our builds. Put on one zero, their energies agreed within 0.13 meV per atom in nine of ten, but about one magnetic run in fifty ended in another state."}, "notes": ["A learned potential took the relaxation's first steps, and DFT finished it. No distortion of lower symmetry was looked for, except any that an order of spins or orbitals brings, so the crystal may be unstable against one.", "The values with spin–orbit coupling rest on a further run, with no atom moved and the spins started along c. All the others leave it out.", "The hull is built from a list of measured and predicted phases of these elements, in the same method. Most of those were relaxed by a learned potential and then loosely by DFT, which in a few left the potential's cell as it was.", "In our tests the cohesive energies of 22 transition metals missed by 0.4 eV per atom on average, and a compound carries its elements' errors in proportion.", "The states at the Fermi level are averaged over about 0.1 eV.", "The formation energy is relative to bcc V, bcc W and antiferromagnetic bcc Cr.", "Our list of phases has no other structure of this formula, so none was compared.", "r²SCAN puts the magnetic metals Cr, Fe and Co too low in energy beside many of their compounds, so one that has been made can seem unstable, most of all where that element is among its competing phases. In our tests, the formation energies of CoSb, Co₂P, Zr₂Co, HfCo₂, FeGe, FeSi and Cr₃Si lay about 0.1 to 0.2 eV per atom above measured ones, but those of Pt's alloys with Cr or Fe (CrPt₃, FePt, FePt₃ and Fe₃Pt) lay about as far below.", "r²SCAN can give a metal moments that are too large, or that the real one lacks, and can choose the wrong order."], "caution": "Some of these results are doubtful; see the notes after them.", "values": {"formation_energy_eV_per_atom": 0.02, "energy_above_hull_meV_per_atom": 65, "cohesive_energy_eV_per_atom": 5.18, "band_gap_eV": 0.0, "states_at_fermi_level_per_eV_per_atom": 0.7, "unenhanced_sommerfeld_coefficient_mJ_per_K2_per_mol_of_atoms": 1.65, "density_g_per_cm3": 10.25, "volume_Å3_per_atom": 13.67, "magnetic_order": "antiferromagnetic", "kind_of_order_is_decided_in_this_method": true, "net_moment_μB_per_formula_unit": 0.0, "formation_energy_with_spin_orbit_eV_per_atom": 0.027, "band_gap_with_spin_orbit_eV": 0.0, "states_at_fermi_level_with_spin_orbit_per_eV_per_atom": 0.72, "dimensions_of_bonding": 3, "is_polar": false, "nearest_neighbours_Å": {"V–Cr": 2.61, "V–W": 2.61}, "neighbours": {"V": "4 Cr at 2.61 Å, 4 W at 2.61 Å and 6 V at 3.01 Å", "W": "8 V at 2.61 Å and 6 Cr at 3.01 Å", "Cr": "8 V at 2.61 Å and 6 W at 3.01 Å"}, "lowest_mixture_of_other_formulas": [{"formula": "V2W", "space_group": "P-3m1", "share_of_atoms": 0.75, "formation_energy_eV_per_atom": -0.06, "structure_is_from": "Alexandria"}, {"formula": "Cr", "share_of_atoms": 0.25}], "energy_above_that_mixture_meV_per_atom": 65}, "structure": {"cell": {"a": 6.026}, "sites": [["V", "8c", 0.25, 0.25, 0.25], ["W", "4a", 0, 0, 0], ["Cr", "4b", 0.5, 0.5, 0.5]], "relaxed_in": "r²SCAN", "before_relaxation": {"source": "a calculated one from the Alexandria database", "space_group": "Fm-3m", "cell": {"a": 6.018}, "sites": [["V", "8c", 0.25, 0.25, 0.25], ["W", "4a", 0, 0, 0], ["Cr", "4b", 0.5, 0.5, 0.5]]}}, "notes_on_the_results": {"notes": ["The relaxed crystal is itself among the listed phases, one built by analogy with a form of V₂WMo.", "In its magnetic order, a distortion strains the crystal by up to 3.0%, which is averaged out in the structure that is given."]}, "run_times": {"relaxation_and_ground_state": ["The learned potential PET-OMat, first guess at the structure, which DFT may not use (4 atoms): 7 s on 4 vCPUs (Intel Xeon).", "r²SCAN single point, 2 runs (4 atoms, spin-polarised): 11 s (6×6×6 k-mesh) and 13 s (8×8×8 k-mesh, light settings) on 4 vCPUs (Intel Xeon).", "r²SCAN relaxation, 2 runs (4 atoms, 9×9×9 k-mesh, spin-polarised): 14 s (6 steps) and 18 s (12 steps) on 4 vCPUs (Intel Xeon).", "r²SCAN relaxation, 6 runs (spin-polarised): from 12 s (4 atoms, 16×16×16 k-mesh, 5 steps) to 39 s (8 atoms, 2,048 k-points, 5 steps) on 16 vCPUs (Intel Xeon), summing to 2.0 min.", "r²SCAN single point, 15 runs: from 6 s (4 atoms, 9×9×9 k-mesh, light settings) to 44 s (8 atoms, 864 k-points, spin-polarised) on 4 vCPUs (Intel Xeon), summing to 4.5 min.", "r²SCAN single point (8 atoms, 2,048 k-points, spin-polarised): 35 s on 16 vCPUs (Intel Xeon).", "r²SCAN single point with band energies (8 atoms, 864 k-points, bands at 213 k-points, spin-polarised): 25 s on 16 vCPUs (Intel Xeon).", "r²SCAN single point with density of states (8 atoms, 196 k-points, 1,568-point k-mesh for the density of states, spin-polarised): 17 s on 16 vCPUs (Intel Xeon).", "r²SCAN+SOC single point with density of states (8 atoms, 196 k-points, 1,568-point k-mesh for the density of states): 65 s on 16 vCPUs (Intel Xeon).", "Together these used 92 vCPU-minutes."]}}